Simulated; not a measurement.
{"formula": "BaSc2As2O", "space_group": "P4/mmm", "property": "relaxed structure and formation energy", "method": {"name": "r²SCAN", "program": "dft", "known_error": "On compounds other than oxides and halides in our tests, it missed measured formation enthalpies by 0.06 eV per atom and volumes by 1.6% on average. Its competing phases and elements may have used any of our builds. Put on one zero, their energies agreed within 0.13 meV per atom in nine of ten, but about one magnetic run in fifty ended in another state."}, "notes": ["A learned potential took the relaxation's first steps, and DFT finished it. No distortion of lower symmetry was looked for, except any that an order of spins or orbitals brings, so the crystal may be unstable against one.", "The hull is built from a list of measured and predicted phases of these elements, in the same method. Most of those were relaxed by a learned potential and then loosely by DFT, which in a few left the potential's cell as it was.", "In our tests the cohesive energies of 22 transition metals missed by 0.4 eV per atom on average, and a compound carries its elements' errors in proportion.", "The states at the Fermi level are averaged over about 0.1 eV.", "The formation energy is relative to bcc Ba, hcp Sc (ferromagnetic in r²SCAN, unlike the real metal; the moments lower that metal by about 40 meV per Sc atom), black As (not its usual form) and O₂ molecules.", "Our list of phases has no other structure of this formula, so none was compared."], "structure": {"cell": {"a": 4.264, "c": 7.277}, "sites": [["Ba", "1a", 0, 0, 0], ["Sc", "2e", 0, 0.5, 0.5], ["As", "2h", 0.5, 0.5, 0.2495], ["O", "1b", 0, 0, 0.5]], "relaxed_in": "r²SCAN", "before_relaxation": {"source": "a calculated one, made by putting other elements into a structure from the Materials Project or the Crystallography Open Database and relaxing it with the learned potential PET-OMat", "space_group": "P4/mmm", "cell": {"a": 4.303, "c": 7.161}, "sites": [["Ba", "1a", 0, 0, 0], ["Sc", "2e", 0, 0.5, 0.5], ["As", "2h", 0.5, 0.5, 0.2455], ["O", "1b", 0, 0, 0.5]]}}, "values": {"formation_energy_eV_per_atom": -2.123, "energy_above_hull_meV_per_atom": 38, "cohesive_energy_eV_per_atom": 5.23, "band_gap_eV": 0.0, "states_at_fermi_level_per_eV_per_atom": 0.15, "unenhanced_sommerfeld_coefficient_mJ_per_K2_per_mol_of_atoms": 0.34, "density_g_per_cm3": 4.93, "volume_Å3_per_atom": 22.05, "magnetic_order": "none", "dimensions_of_bonding": 3, "is_polar": false, "nearest_neighbours_Å": {"Sc–O": 2.13, "Sc–As": 2.8, "Ba–As": 3.52}, "neighbours": {"Ba": "8 As at 3.52 Å and 2 O at 3.64 Å", "Sc": "2 O at 2.13 Å (180° apart), 4 As at 2.80 Å and 4 Sc at 3.01 Å [ScO₂As₄ octahedron, angles 81 to 99°]", "As": "4 Sc at 2.80 Å and 4 Ba at 3.52 Å", "O": "4 Sc at 2.13 Å and 2 Ba at 3.64 Å"}, "lowest_mixture_of_other_formulas": [{"formula": "Ba3ScAs3", "space_group": "P2_1/c", "share_of_atoms": 0.389, "formation_energy_eV_per_atom": -1.435, "structure_is_from": "Alexandria"}, {"formula": "ScAs", "space_group": "Fm-3m", "share_of_atoms": 0.333, "formation_energy_eV_per_atom": -1.593, "structure_is_from": "the Materials Project"}, {"formula": "Sc2O3", "space_group": "Ia-3", "share_of_atoms": 0.278, "formation_energy_eV_per_atom": -3.857, "structure_is_from": "the Materials Project"}], "energy_above_that_mixture_meV_per_atom": 38}, "notes_on_the_results": {"notes": ["Through its 8 As and 2 O, Ba shares faces with 4 Ba and 8 Sc, edges with 4 Ba, and corners with 2 Ba and 16 Sc. Through its 4 As and 2 O, Sc shares faces with 4 Ba and 4 Sc, edges with 2 Sc, and corners with 8 Ba and 2 Sc (Sc–O–Sc 180°).", "No lower state came from starting with parallel spins.", "It has no gap, as the valence and conduction bands overlap, by at least 0.65 eV."]}, "run_times": {"relaxation_and_ground_state": ["The learned potential PET-MAD, first guess at the structure, which DFT may not use (6 atoms): 9 s on 4 vCPUs (AMD EPYC).", "r²SCAN single point, 5 runs (6 atoms): from 4 s (256 k-points, light settings) to 8 s (256 k-points, spin-polarised, light settings) on 4 vCPUs, summing to 33 s.", "r²SCAN relaxation (6 atoms, 294 k-points, 5 steps): 8 s on 4 vCPUs (Intel Xeon 6975P-C).", "r²SCAN single point with band energies (6 atoms, 384 k-points, bands at 165 k-points): 6 s on 16 vCPUs (AMD EPYC).", "r²SCAN single point with band energies, 2 runs (6 atoms, 384 k-points): 19 s (bands at 13 k-points) and 26 s (bands at 516 k-points) on 4 vCPUs (Intel Xeon).", "Together these used 7.9 vCPU-minutes."]}}